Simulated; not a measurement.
{"formula": "Ca3Cu2Zn2As4", "space_group": "P-3m1", "property": "point defect", "of": {"defect": "Al on Zn's site"}, "method": {"name": "r²SCAN supercell at one k-point, searched from several starting structures in PBEsol, corrected for its size, and set against HSE06's band edges", "program": "VASP 6.6.1, with our DFT code for the band edges and the permittivity, and pydefect 0.10.1 for the correction"}, "notes": ["Only the nearest neighbours are listed, so longer bonds may be left out."], "caution": "Some of these results are doubtful; see the notes after them.", "structure": {"cell": {"a": 4.155, "c": 14.911}, "sites": [["Ca", "1a", 0, 0, 0], ["Ca", "2c", 0, 0, 0.2661], ["Cu", "2d", "1/3", "2/3", 0.1347], ["Zn", "2d", "1/3", "2/3", 0.5616], ["As", "2d", "1/3", "2/3", 0.3876], ["As", "2d", "1/3", "2/3", 0.8669]], "relaxed_in": "r²SCAN", "starting_structure": "a calculated one from the Open Quantum Materials Database"}, "values": {"host_band_gap_eV": 0.67, "stable_charges": [1, 0], "transition_levels": [{"charges": "+1/0", "above_valence_band_eV": 0.66, "below_conduction_band_eV": 0.01, "kind": "shallow donor"}], "formation_energy_with_fermi_level_at_valence_band_top_eV": {"+1": 0.48, "0": 1.14}, "formation_energy_with_fermi_level_in_mid_gap_eV": 0.81, "growth_for_these_energies": {"favours_the_defect": "most", "chemical_potentials_from_elements_at_0_K_eV": {"Al": -0.68, "Zn": -0.34}, "in_equilibrium_with": ["solid CaCuAs from the Materials Project", "solid AlAs from the Materials Project", "solid Cu₁₀Al₃ (structure by analogy)", "solid Ca₃Al₂As₄ from the Materials Project"]}}, "ground_state": {"method": "r²SCAN", "program": "our DFT code", "energy_above_hull_meV_per_atom": 0, "magnetic_order": "none"}, "notes_on_the_results": {"notes": ["Charges from +1 to −1 were calculated, in a supercell of 77 atoms whose images lie 11.0 Å apart. There, at one mean-value k-point, away from Γ, VASP relaxed ten defect structures with PBEsol, and then, with r²SCAN, the best at each charge that the defect held. A relaxation stops, often at its first step in the second functional, once it is predicted to gain under 4 meV more in the first or 8 meV in the second, and that gain is counted. One that runs out of steps may have up to 50 meV left. The size correction (after Kumagai and Oba) uses a static permittivity of 17 to 21 by axis, from our DFT code's perturbation theory with r²SCAN. That functional gives this crystal a direct gap of only 0.21 eV, so the permittivity is a rough one, from a coarse k-mesh that avoids the points of high symmetry.", "Aligned by the mean electrostatic potential, HSE06's valence-band top lies 0.24 eV below r²SCAN's, and its conduction-band bottom 0.21 eV above r²SCAN's, whose gap is 0.21 eV with the supercell's settings. Unless it is said below, a deep level stays put while those edges move, so its depth changes by that edge's shift.", "The level (+1/0) is shallow: no deeper state of its electron was found by a search that began in PBEsol, and a hydrogen-like model with a calculated band mass of 0.18 free-electron masses binds it by under 0.01 eV.", "At a charge of +1, it has 4 As at 2.50 Å and 3 Zn at 3.06 Å, where Zn had 4 As at 2.52 to 2.59 Å and 3 Zn at 3.02 Å.", "At a charge of −1 the extra electrons spread widely from each of the search's usual starting structures that settled in PBEsol, whose conduction band lies too low. A DX centre isn't ruled out.", "The remaining notes are on the crystal's structure and ground state.", "In r²SCAN, a gap as narrow as this crystal's is often half the real one, or less."], "on_the_method": {"known_error": "Twenty donors' levels were 0.15 eV from measured ones on average, but the seven deeper than 0.1 eV were 0.4 off and the worst 1.4; formation energies were 0.5 eV off for Schottky and Frenkel pairs, nearly all in halides, and a like calculation of neutral oxygen vacancies was 0.8 eV off."}}, "run_times": {"this_property": ["Our DFT code, r²SCAN single point (11 atoms, 72 k-points): 8 s on 4 vCPUs (AMD EPYC).", "Our DFT code, HSE06 single point with band energies, 3 runs (11 atoms, 98 k-points): from 69 s (bands at 1 k-point) to 2.2 min (bands at 4 k-points) on 16 vCPUs (AMD EPYC), summing to 4.7 min.", "Our DFT code, r²SCAN single point with band energies (11 atoms, 98 k-points, bands at 4 k-points): 7 s on 4 vCPUs (AMD EPYC).", "Our DFT code, r²SCAN DFPT permittivity and Born charges with their ground state (11 atoms, 54 k-points): 3.0 min on 16 vCPUs (AMD EPYC).", "Our DFT code, r²SCAN DFPT Γ-point phonons with their ground state (11 atoms, 54 k-points): 8.1 min on 16 vCPUs (AMD EPYC).", "pydefect, finite-size charge corrections, 9 runs: 2 to 3 s each on 4 vCPUs (AMD EPYC), summing to 19 s.", "Its runs, timed or not, include those on the perfect crystal, and any on an element, but not those behind its hull of competing phases."]}}